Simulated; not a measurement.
{"fragment": "SiIN(CH3)2", "formula": "SiC2H6NI", "face": "Ti₅Si₃(0001)", "about": "Part of a network of reactions for the thermal atomic layer deposition of Ti5Si3 on itself. The slab was cut from the crystal at rev-vdW-DF2's lattice (a = 7.444, c = 5.105 Å), and is 7.7 Å thick, with its lowest 53% of atoms held and Si and Ti outermost. In rev-vdW-DF2 it had the lowest surface energy of 13 endings of 3 low-index faces that aren't polar, each in its smallest cell, at chemical potentials midway between those of the film's equilibria with its two neighbouring solids. It's a magnet in rev-vdW-DF2, with up to 0.3 μB on an atom, and the learned potentials that proposed its structures take no spin. In rev-vdW-DF2's tests of this slab with Cl, CO and an adatom, a finer k-mesh than the energies' moved an energy of adsorption by up to 0.005 eV (0.2%), and more held layers by 0.08 eV (3.8%), where the percentages are of those energies' mean size. The moments lie in the slab's held underside, and the calculated crystal has none. They vary by a few μB a cell with the method and the k-mesh, at little cost in energy. r²SCAN+rVV10 would make the clean slab a stronger magnet, and 10 meV an atom lower than without spin, but that state isn't used.", "method": "Plane-wave PAW DFT. rev-vdW-DF2 made the structures and vibrations, from starts that learned potentials proposed, and r²SCAN+rVV10, optB88-vdW and RPBE are single points on those structures. optB88-vdW is close kin to rev-vdW-DF2, so their agreement shows little, and RPBE has no dispersion, so it binds large fragments too weakly. A star marks what is adsorbed. Each fragment is alone in its cell on a clean face, where a film that grows is crowded and rough. Energies are electronic, with no zero-point energy unless they say so. The slab is Ti54Si36, with its lowest 48 atoms held, in a cell of 1.44 nm² by 25 Å, with a dipole correction. Its k-mesh is 2×2 shifted for structures and 3×3 shifted for energies, which are extrapolated from a Gaussian smearing of 0.2 eV. Each energy had a search for lower electronic states. rev-vdW-DF2's also tested for a magnet, and the other methods have spin only where it found one. Free molecules and solids were relaxed in rev-vdW-DF2 too, in cells and meshes of their own, and each method has one cutoff for them and the slab. Atoms count as bonded within 1.22 times the sum of their covalent radii plus 0.1 Å, and hollows of different stacking aren't told apart. Wavenumbers are with the slab held still, so by the reduced mass the stretch of a bond to one of its atoms is too low, by up to about half where that atom is much the lighter.", "search": "The learned potential PET-MAD relaxed 112 starts, which were made by docking it at random sites. It then tried 96 changes to the lowest. Another learned potential relaxed 144 more starts. DFT relaxed 2 of the proposed structures.", "known_errors": ["Against 9 binding energies of H, O and small molecules on Ru, Rh and Ir, derived from measurements, the mean absolute error was 0.33 eV (29% of the mean size) in rev-vdW-DF2, 0.49 (43%) in r²SCAN+rVV10, 0.33 (29%) in optB88-vdW and 0.29 (25%) in RPBE. In rev-vdW-DF2, all of them were too strong. RPBE's error is mostly that of NH₃ and two alkanes, which it binds too weakly or not at all. In rev-vdW-DF2, 7 differences between them of over 0.2 eV (0.61 on average) were 25% off, and 100% had the right sign. So rev-vdW-DF2 missed our pass mark (0.2 eV and 25%, with differences under 50% off and 85% right in sign). Trends between faces are barely tested. No measured case had a halogen, a precursor or a large ligand, or was on Mo or a compound.", "A random 75 early fragments were searched again, about three times as hard and from another seed. In rev-vdW-DF2 that found a state over 0.1 eV lower (3% of a mean formation energy) in 6 of them, by at most 0.8 eV. The larger ones among them had had about 50 to 65 starts on PET-MAD, where later ones have 112."], "first_starts_that_became_something_else_on_PET-MAD": {"SiN(CH3)2* + I*": 61}, "formation_energy_eV": {"reaction": "2 CH4(g) + NH3(g) + SiH4(g) + HI(g) → SiIN(CH3)2* + 5 H2(g)", "rev-vdW-DF2": -1.97, "r²SCAN+rVV10": -1.78, "optB88-vdW": -1.98, "RPBE": -0.02, "range": "1.96 eV, 136% of their mean size (0.20 eV without RPBE)", "signs": "too near zero to tell"}, "in_rev-vdW-DF2": {"bonded": "N to 1 Ti; Si to 3 Ti; I to 1 Ti", "bonds_to_the_slab_Å": {"N5–Ti(s)": [2.25], "Si10–Ti(s)": [2.44, 2.64, 2.8], "I11–Ti(s)": [2.88]}, "own_bonds_Å": {"C1–N5": 1.48, "N5–C6": 1.49, "N5–Si10": 1.85, "Si10–I11": 2.66}, "bader_charge_e": -0.87, "bader_charges_e": {"C1": 0.3, "N5": -1.39, "C6": 0.29, "Si10": 0.31, "I11": -0.46}, "work_function_eV": {"clean": 4.54, "with_it": 4.33}, "d_band_centre_of_the_bonded_atoms_when_clean_eV": 0.95, "moment_of_the_cell_μB": {"clean": 2.07, "with_it": 2.58}, "largest_move_of_a_slab_atom_Å": 0.18, "wavenumbers_cm-1": "44 58 93 103 137 172 199 216 238 263 279 331 378 436 552 898 1003 1074 1092 1125 1201 1383 1409 1414 1427 1433 1444 2907 2911 2970 2974 3014 3037", "structure_Å": "C1 0.00 0.00 2.91; H2 -0.82 0.58 2.48; H3 -0.21 -0.17 3.98; H4 0.93 0.58 2.82; N5 0.17 -1.29 2.21; C6 1.26 -2.03 2.90; H7 1.06 -2.06 3.99; H8 1.33 -3.06 2.52; H9 2.22 -1.53 2.72; Si10 -1.26 -2.37 1.75; I11 -3.33 -1.06 2.80; Ti(s) 0.20 -1.09 -0.03; Ti(s) -1.42 -3.90 -0.15; Ti(s) -3.00 -1.12 -0.05"}, "doubts": ["Some of these results are doubtful; see the notes after them."], "notes_on_the_results": {"doubts": ["It has no spin in r²SCAN+rVV10, which would make the slab a stronger magnet. Its energy includes rev-vdW-DF2's change with spin less the clean slab's, of -0.01 eV.", "It had the program's warning on its electronic state: unconfirmed state."]}, "run_times": ["a search for a fragment's poses with the learned potential PET-MAD (101 atoms): 1,809 s on 16 vCPUs (Intel Xeon).", "relaxations with a learned potential, and not DFT (101 atoms): 32 s on one shared H100.", "rev-vdW-DF2 relaxation of a slab, 3 runs (90 to 101 atoms): 360 to 1,467 s each on 16 vCPUs (AMD EPYC, Intel Xeon).", "rev-vdW-DF2 single point on a slab, with a search for lower electronic states, 4 runs (90 to 101 atoms): 38 to 9,352 s each on 16 vCPUs (AMD EPYC, Intel Xeon).", "r²SCAN+rVV10 single point on a slab, with a search for lower electronic states, 2 runs (90 to 101 atoms): 205 to 334 s each on 16 vCPUs (AMD EPYC, Intel Xeon).", "optB88-vdW single point on a slab, with a search for lower electronic states (90 atoms): 889 s on 16 vCPUs (AMD EPYC).", "RPBE single point on a slab, with a search for lower electronic states (90 atoms): 1,175 s on 16 vCPUs (AMD EPYC).", "rev-vdW-DF2 single point on a slab, with a search for lower electronic states (101 atoms): 4,349 s on 32 vCPUs (Intel Xeon).", "rev-vdW-DF2 force constants of an adsorbate by finite differences in the DFT code, 2 runs (101 atoms): 1,514 to 1,545 s each on 16 vCPUs (AMD EPYC).", "optB88-vdW single point on a slab, with a search for lower electronic states (101 atoms): 1,200 s on 32 vCPUs (Intel Xeon).", "RPBE single point on a slab, with a search for lower electronic states (101 atoms): 643 s on 32 vCPUs (Intel Xeon)."]}